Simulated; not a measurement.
{"step": "NH2* → NH* + H*", "covered_by": "NH*, 12 in the cell, or 8.9 a nm²", "face": "Ru(10-15)", "about": "Part of a network of reactions for the thermal atomic layer deposition of Ru on itself. The slab was cut from the crystal at rev-vdW-DF2's lattice (a = 2.711, c = 4.276 Å), and is 7.2 Å thick, with its lowest 50% of atoms held. It has narrow (0001) terraces, between steps of both close-packed sorts. In rev-vdW-DF2's tests of this slab with Cl, CO and an adatom, a finer k-mesh than the energies' moved an energy of adsorption by up to 0.01 eV (0.6%), a wider cell (where the site was the same) by 0.01 eV (0.6%), and more held layers by 0.13 eV (7.0%), where the percentages are of those energies' mean size.", "method": "Plane-wave PAW DFT in our DFT code. rev-vdW-DF2 made the structures and vibrations, from starts that learned potentials proposed, and r²SCAN+rVV10, optB88-vdW and RPBE are single points on those structures. optB88-vdW is close kin to rev-vdW-DF2, so their agreement shows little. RPBE has no dispersion, so it binds large fragments too weakly, to the slab and to each other. A star marks what is adsorbed. Energies are electronic, with no zero-point energy unless they say so. PET-MAD ran with D3 dispersion. The slab is Ru80, with its lowest 40 atoms held, in a cell of 1.35 nm² by 22.5 Å, with a dipole correction. Its k-mesh is 2×2 shifted for structures and 3×3 for energies, which are extrapolated from a Gaussian smearing of 0.2 eV. Each energy had a search for lower electronic states. rev-vdW-DF2's also tested for a magnet, and the other methods have spin only where it found one. In a bond or a structure the slab's atoms are marked (s) and the layer's (l), and z is from the slab's highest atom under the layer alone. Atoms count as bonded within 1.22 times the sum of their covalent radii plus 0.1 Å, and hollows of different stacking aren't told apart. Wavenumbers are with the slab held still, so by the reduced mass the stretch of a bond to one of its atoms is too low, by up to about half where that atom is much the lighter. The layer is held still too, so the stretch of a heavy atom's bond to one of its light atoms can be several times too low. The layer's copies are spectators, and whatever the equation names is added to them. Every structure has that same count, which stay whole on the slab but are arranged anew, and its energy is taken against the layer alone, as its own search arranged it, which needn't be the lowest way. What is added can squeeze the spectators into the rest of a small cell, which can cost more than on a wide face at this coverage. Only a metal atom that is added, bare or in a complex, may bond to spectators, and not if one of its ligands is their like. Any other bond to one counts as another species, and so as another step. Whether such a layer would form, or last at a process's temperature, isn't tested here. Each reactant and product is at its lowest found, in a cell of its own with the whole layer.", "the_layer_alone_in_rev-vdW-DF2": {"copies_by_their_bonds": {"N to 3 Ru": 8, "N to 4 Ru": 2, "N to 2 Ru": 2}}, "search": "The learned potential PET-MAD began 18 scans and 40 guesses with the bonds half made, tried tops in 64 further arrangements of the spectators, and refined the lowest. DFT tried 3 of its lowest paths, and a lower one may exist. Moves between sites, of the spectators too, are taken to be faster than the step.", "known_errors": ["Against 15 barriers of small molecules on Ru, Rh, Ir and NiAl, derived from measurements (three are those of functionals that match molecular beams, one of them RPBE), the mean absolute error was 0.41 eV (46% of the mean size) in rev-vdW-DF2, 0.50 (55%) in r²SCAN+rVV10, 0.35 (39%) in optB88-vdW and 0.16 (18%) in RPBE. On average rev-vdW-DF2 put the 7 from the gas 0.56 eV (77%) too low, the 5 splittings on the surface 0.29 eV (31%) too low and the 3 recombinations 0.28 eV (22%) too high. In rev-vdW-DF2, 29 differences between them of over 0.2 eV (0.87 on average) were 58% off, and 86% had the right sign. So rev-vdW-DF2 missed our pass mark (0.2 eV and 25%, with differences under 50% off and 85% right in sign). RPBE met it. Trends between faces are barely tested. No measured case had a halogen, a precursor or a large ligand, or was on Mo or a silicide.", "That check is of clean faces. Among spectators only two values were checked, water's binding among O on Ru and CO's barrier to burning among O on Rh (with 0.44 of a layer, against the measured 0.5), and the mean absolute error was 0.18 eV (20% of the mean size) in rev-vdW-DF2, 0.33 (37%) in r²SCAN+rVV10, 0.18 (21%) in optB88-vdW and 0.27 (30%) in RPBE. These are too few for a pass.", "A lower arrangement may exist. A fragment that is no step's reactant has seldom had such a start.", "Of 161 random states and tops on covered faces, a search twice as long from another seed found one lower by over 0.1 eV for 29 (18%), by 1.12 eV at most, and only a higher one for 25. It found one for 1 of the 2 that had none.", "In 14 random cases with no spin in the narrower cells, VASP's r²SCAN+rVV10 gave the saddles' heights over their two ends within 0.008 eV of this program's on average (1.0% of their mean size), and 0.04 eV at worst."], "outcome": "The top is a saddle that was converged on DFT's forces, with a negative curvature along its mode. DFT relaxations from its two sides gave the structures before and after it. Those could stop at 0.05 eV/Å, so either may be a shelf and no true minimum.", "top_above_the_reactants_eV": {"covered": {"rev-vdW-DF2": 1.57, "r²SCAN+rVV10": 1.64, "optB88-vdW": 1.68, "RPBE": 1.87, "range": "0.30 eV, 18% of their mean size (0.11 eV without RPBE)"}, "clean": {"rev-vdW-DF2": 1.15, "r²SCAN+rVV10": 1.19, "optB88-vdW": 1.24, "RPBE": 1.33}}, "top_above_the_products_eV": {"covered": {"rev-vdW-DF2": 1.17, "r²SCAN+rVV10": 1.22, "optB88-vdW": 1.22, "RPBE": 0.68, "range": "0.54 eV, 50% of their mean size (0.05 eV without RPBE)"}, "clean": {"rev-vdW-DF2": 1.21, "r²SCAN+rVV10": 1.28, "optB88-vdW": 1.22, "RPBE": 1.23}}, "reaction_energy_eV": {"covered": {"rev-vdW-DF2": 0.4, "r²SCAN+rVV10": 0.42, "optB88-vdW": 0.46, "RPBE": 1.19, "range": "0.79 eV, 128% of their mean size (0.06 eV without RPBE)", "signs": "agree"}, "clean": {"rev-vdW-DF2": -0.06, "r²SCAN+rVV10": -0.09, "optB88-vdW": 0.01, "RPBE": 0.1}}, "rise_of_the_top_from_the_clean_face_eV": {"rev-vdW-DF2": 1.0, "r²SCAN+rVV10": 1.03, "optB88-vdW": 1.09, "RPBE": 1.31, "range": "0.31 eV, 28% of their mean size (0.09 eV without RPBE)", "signs": "agree"}, "rates": {"about": "By transition-state theory, at kT/h over the highest in free energy of the top and the two sides, with no tunnelling, diffusion or count of equivalent paths. Where two fragments meet, a constant is per site, and is to be multiplied by both coverages. The adsorbate's atoms vibrate harmonically on a rigid slab, with imaginary modes and those under 50 cm⁻¹ raised to that, which understates the entropy of what is loosely bound. They leave out the layer's own vibrations and the entropy of its arrangements.", "°C": [200, 300, 400], "forward": {"rev-vdW-DF2_zero_point_change_to_the_top_eV": -0.28, "rev-vdW-DF2_prefactor_over_the_top_at_300_°C_per_s": "3.6e+13", "log10_rate_constant_per_s": {"rev-vdW-DF2": [-0.3, 2.2, 4.0], "r²SCAN+rVV10": [-1.1, 1.5, 3.4], "optB88-vdW": [-1.5, 1.2, 3.1], "RPBE": [-3.5, -0.4, 1.8], "range": [3.2, 2.6, 2.2], "range_without_RPBE": [1.2, 1.0, 0.9]}}, "backward": {"rev-vdW-DF2_zero_point_change_to_the_top_eV": -0.13, "rev-vdW-DF2_prefactor_over_the_top_at_300_°C_per_s": "8.3e+13", "log10_rate_constant_per_s": {"rev-vdW-DF2": [2.7, 4.8, 6.2], "r²SCAN+rVV10": [2.1, 4.3, 5.8], "optB88-vdW": [2.2, 4.3, 5.8], "RPBE": [7.9, 9.1, 9.9], "range": [5.8, 4.8, 4.1], "range_without_RPBE": [0.6, 0.5, 0.4]}}}, "in_rev-vdW-DF2": {"apart": {"NH2*": "N to 2 Ru", "H*": "H to 2 Ru", "NH*": "N to 3 Ru"}, "along_the_path": {"before": {"eV_against_the_top_on_the_structures_mesh": -1.43, "parting_N1–H2_Å": 1.02, "bonded": "N to 2 Ru"}, "top": {"eV_against_the_top_on_the_structures_mesh": 0.0, "parting_N1–H2_Å": 1.46, "bonded": "N to 2 Ru; H to 1 Ru"}, "after": {"eV_against_the_top_on_the_structures_mesh": -0.95, "parting_N1–H2_Å": 2.77, "bonded": "N to 2 Ru; H to 2 Ru"}}, "at_the_top": {"bonds_to_the_slab_Å": {"N1–Ru(s)": [1.99, 2.0], "H2–Ru(s)": [1.94]}, "own_bonds_Å": {"N1–H3": 1.03}, "bader_charge_e": -0.54, "bader_charges_e": {"N1": -1.04, "H2": 0.15, "H3": 0.34}, "work_function_eV": {"the_layer_alone": 3.42, "with_it": 3.28}, "wavenumbers_cm-1": "1489i 68 197 420 539 586 763 911 3305", "to_the_nearest_spectators_Å": ["N1–N(l) 3.20", "N1–N(l) 3.21", "H2–N(l) 3.28"], "structure_Å": "N1 0.00 0.00 1.23; H2 -1.04 -0.10 0.21; H3 0.10 0.02 2.25; Ru(s) 0.44 1.47 -0.04; Ru(s) 0.75 -1.34 -0.04; Ru(s) -0.94 -0.11 -1.72; N(l) 1.47 2.84 1.04; N(l) 2.05 -2.47 1.04; N(l) -3.79 -1.79 0.83"}}, "run_times": ["a search for a fragment's layers with the learned potential PET-MAD (128 atoms): 2,091 s on 16 vCPUs (AMD EPYC).", "anneals by molecular dynamics, and relaxations with a learned potential, and not DFT (104 atoms): 143 s on one shared H100.", "relaxations with a learned potential, and not DFT (104 atoms): 1 s on one shared H100.", "rev-vdW-DF2 relaxation of a slab in our DFT code, 4 runs (104 atoms): 121 to 157 s each on 16 vCPUs (AMD EPYC, Intel Xeon).", "rev-vdW-DF2 single point on a slab in our DFT code, with a search for lower electronic states, 3 runs (104 to 107 atoms): 117 to 613 s each on 16 vCPUs (AMD EPYC, Intel Xeon).", "a search for a fragment's poses with the learned potential PET-MAD (83 atoms): 108 s on 16 vCPUs (Intel Xeon).", "a search for a step's saddles with the learned potential PET-MAD, 2 runs (83 to 107 atoms): 291 to 984 s each on 16 vCPUs (AMD EPYC, Intel Xeon).", "a search for a fragment's poses among spectators with the learned potential PET-MAD (107 atoms): 297 s on 16 vCPUs (AMD EPYC).", "rev-vdW-DF2 search for a saddle and its ends in our DFT code, with the learned potential PET-MAD choosing the steps (107 atoms): 2,084 s on 16 vCPUs (Intel Xeon).", "r²SCAN+rVV10 single point on a slab in our DFT code, with a search for lower electronic states, 2 runs (104 to 107 atoms): 251 to 316 s each on 16 vCPUs (AMD EPYC, Intel Xeon).", "optB88-vdW single point on a slab in our DFT code, with a search for lower electronic states, 2 runs (104 to 107 atoms): 75 to 93 s each on 16 vCPUs (AMD EPYC, Intel Xeon).", "RPBE single point on a slab in our DFT code, with a search for lower electronic states, 2 runs (104 to 107 atoms): 80 to 152 s each on 16 vCPUs (Intel Xeon).", "rev-vdW-DF2 force constants of an adsorbate by finite differences in our DFT code (107 atoms): 417 s on 16 vCPUs (AMD EPYC)."]}